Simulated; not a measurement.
{"title": "CH₂F₂ breaking its C–F bond, on bare bixbyite Y₂O₃(111)", "sort": "an etchant's dissociation", "process": "chemical etching, by neutral molecules or atoms in a vacuum, with no ions, light or solvent", "equation": "the surface + CH₂F₂(g) → CH₂F (on 1 O and 1 Y) + F (on 3 Y)", "notation": "A star marks an atom that is bound to the rest of the solid, a dot a dangling bond, and (g) one molecule or atom in the gas.", "surface": "bare bixbyite Y₂O₃(111).", "molecules": ["CH₂F₂, difluoromethane"], "series": [{"series": "A molecule breaks one of its bonds on a bare surface (the surface: bare bixbyite Y₂O₃(111))", "what_changes": "the etchant", "here": "CH₂F₂"}, {"series": "A molecule breaks one of its bonds on a bare surface (the etchant: CH₂F₂)", "what_changes": "the surface and its site", "here": "bare bixbyite Y₂O₃(111)"}], "method": {"slab": "The slab was cut from the bulk crystal, with 3 trilayers, of which the lowest is held. Its back is bare and relaxed. For this record DFT relaxed all but the 40 held atoms of the slab's 120 (Y₄₈O₇₂), in a periodic cell of 14.97 by 14.97 Å at 120° (1.94 nm²) that is 25 Å high. The cell's sides and the held atoms' places were set beforehand, with our DFT code, another plane-wave PAW code.", "dft": "Plane-wave PAW DFT in VASP 6.6.1, with a cutoff of 500 eV, the Γ point alone, Gaussian smearing of 0.01 eV and a dipole correction. Each gas is one molecule in a box, at the same cutoff. The PAW datasets are VASP's C_GW_new, F_GW_new, H_GW, O_GW_new and Y_sv, whose projectors are applied in real space on slabs. Structures were converged on r²SCAN+rVV10's own forces, to 0.03 eV/Å unless a doubt says otherwise, by our optimiser, in which a learned potential only chooses the next point. Each energy is then a single point from a fresh start, with its total moment held at a whole number. Where a closed shell on a slab had orbitals that polarise easily, or a narrow gap, a start with opposed moments was tried too, and a triplet if that won, if the gap was narrow or, in r²SCAN+rVV10, if one atom had filled and empty levels close together. A molecule with a small gap was tried at other total moments. Other methods began from r²SCAN+rVV10's moments, and on a slab kept an open shell's total. The lowest state is given, and that search can miss a lower one. The values in HSE06-D3(BJ), rev-vdW-DF2 and RPBE are such single points on r²SCAN+rVV10's structures, and not those methods' own minima or saddles. RPBE has no dispersion term, so can put a state that dispersion binds, as it does a large adsorbed molecule, far too high. Short launches in RPBE start each run, seed its spins, and print the charges of r²SCAN+rVV10's orbitals, which they then hold still. Their energies and forces, of which VASP can warn, aren't used. HSE06's exact exchange is on VASP's coarser grid (PRECFOCK = Fast), which by an estimate puts about 1% of such cases off by 0.02 to 0.05 eV, or over 10% of a small value.", "search": "Paths were searched with the potential PET-MAD (PET-MAD-S 1.6, learned from r²SCAN without spin), with D3(BJ) added. From 9 choices of reacting atoms it relaxed 112 poses with the bonds half made, tried to climb from 22 of them to saddles, and drove the bonds from 10 other starts, and found 9 paths, repeats included. 3 of the lowest paths were then tried in DFT. The record gives one that runs downhill from the gas if there is one, and otherwise the lowest, preferring those without side reactions. Each saddle has a negative curvature in DFT, and was followed down on both sides. A lower path, or another reaction altogether, may exist. Any barrier between the gas and the path's start wasn't searched for in DFT. Beside those counts, a second search from 40 new starts, with another learned potential, offered DFT no further path. The lowest product was sought from poses of the whole gas, and then by 182 relaxations in another learned potential, with the fragments set down at random sites or as in like cases' products. DFT relaxed 3 of the forms that those searches gave. The times that are listed leave out those searches' runs on the potentials.", "zero_point_terms": "They are harmonic, from the vibrations of 13 atoms at and around the reacting bonds, with all the others held. DFT's are from central differences of 0.03 Å, which soften the turning of an X–H, so that a free H₂'s or HF's reads up to about 200i cm⁻¹. "}, "known_errors": ["This sort of step hasn't been checked against measurements. Where 17 saddles from the same search were set against experiments, mostly for small molecules on silicon and metals, r²SCAN+rVV10's energy from the gas was off by 0.38 eV on average (70% of their mean size), and too low in 16. These checks, and any counts of repeated searches, are from calculations in our DFT code, another code. The quickest 26 of 28 steps that were searched afresh in both codes had the same sort of outcome, though in one a search found only a part of the path. Their r²SCAN+rVV10 barriers and other energies differed by a mean 0.018 eV (under 2%), and by at most 0.05 eV but for two reaction energies (0.13 and 0.28 eV), whose searches probably found different products. The other 2 weren't compared.", "In a random 44 steps with a whole barrier, a harder search from another seed moved that by a mean 0.04 eV (3%), and lowered no highest saddle by over 0.05 eV, but in two it found only a barrier 0.3 or 0.5 eV (5 or 48%) higher. Of eight with a partial or stray path, it lowered one by 1.05 eV (75% of those barriers' mean). Of 11 with no barrier, it gave a saddle in one. ", "Energies are electronic ones, extrapolated to no smearing, with no zero-point, thermal or entropy terms and no spin–orbit coupling. They hold for this slab and coverage, and the slab's size wasn't varied for this case.", "The usual search tries only some starts, at nearby pairs of sites, so for a dissociation it can miss a much easier route, such as an attack from another side or by a farther atom."], "reacting_bonds": {"mechanism_searched": "One C–F bond parts. The halves were drawn towards open atoms of the surface, but are free to end anywhere, or to part further.", "site_and_mechanism": "with F drawn to Y and C to O", "bonds_to_break": ["F124–C121"], "pairs_that_the_search_drew_together": ["Y103–F124", "O118–C121"]}, "outcome": "One saddle was found on the path. DFT also met a lower product, in which F124 has taken O119's site, for a reaction energy of -3.76 eV in r²SCAN+rVV10.", "values": [{"quantity": "barrier", "definition": "The energy of the saddle less that of the adsorbed complex. The path itself starts 0.16 eV above the latter, and no barrier between those two was calculated.", "eV": {"r²SCAN+rVV10": 1.58, "HSE06-D3(BJ)": 1.84, "rev-vdW-DF2": 1.42, "RPBE": 1.45}, "agreement": "The slab's 3 methods with dispersion span 0.42 eV, or 27% of r²SCAN+rVV10's value.", "zero_point_term_to_add_eV": {"r²SCAN+rVV10": -0.12}}, {"quantity": "saddle's energy from the gas", "definition": "The energy of the saddle less that of the reactants apart. It's negative where the saddle lies below the gas's level.", "eV": {"r²SCAN+rVV10": 0.68, "HSE06-D3(BJ)": 1.05, "rev-vdW-DF2": 0.65, "RPBE": 1.24}, "agreement": "The slab's 3 methods with dispersion agree on the sign, and span 0.40 eV, or 59% of r²SCAN+rVV10's value. RPBE, without dispersion, has the same sign as r²SCAN+rVV10.", "zero_point_term_to_add_eV": {"r²SCAN+rVV10": -0.08}}, {"quantity": "reverse barrier", "definition": "The energy of the saddle less that of the path's end.", "eV": {"r²SCAN+rVV10": 4.07, "HSE06-D3(BJ)": 4.28, "rev-vdW-DF2": 3.79, "RPBE": 3.7}, "agreement": "The slab's 3 methods with dispersion span 0.49 eV, or 12% of r²SCAN+rVV10's value.", "zero_point_term_to_add_eV": {"r²SCAN+rVV10": -0.09}}, {"quantity": "adsorption energy", "definition": "The energy of the adsorbed complex less that of the reactants apart. It's negative where the gas binds, before it reacts. Only places near the reacting sites were searched.", "eV": {"r²SCAN+rVV10": -0.9, "HSE06-D3(BJ)": -0.79, "rev-vdW-DF2": -0.76, "RPBE": -0.21}, "agreement": "The slab's 3 methods with dispersion agree on the sign, and span 0.14 eV, or 16% of r²SCAN+rVV10's value. RPBE, without dispersion, has the same sign as r²SCAN+rVV10.", "zero_point_term_to_add_eV": {"r²SCAN+rVV10": 0.04}}, {"quantity": "reaction energy", "definition": "The energy of the path's end less that of the reactants apart. It's negative where the step releases energy. The product is the minimum in which this path ends, and may not be the lowest.", "eV": {"r²SCAN+rVV10": -3.39, "HSE06-D3(BJ)": -3.22, "rev-vdW-DF2": -3.14, "RPBE": -2.46}, "agreement": "The slab's 3 methods with dispersion agree on the sign, and span 0.25 eV, or 7% of r²SCAN+rVV10's value. RPBE, without dispersion, has the same sign as r²SCAN+rVV10.", "zero_point_term_to_add_eV": {"r²SCAN+rVV10": 0.01}}], "rate_constants": {"about": "log₁₀ of rates in s⁻¹ over one saddle at one site, by harmonic transition-state theory. Each takes its method's energies, and r²SCAN+rVV10's quantum vibrations of the atoms that the zero-point terms cover, with those under 50 cm⁻¹ raised to that. The spread is that of the methods with dispersion. It isn't the whole error, since tunnelling, other paths, anharmonic motion and the other atoms' entropy are left out. None is given where a barrier is too low for the theory, or from a molecule that the method binds by under 3kT. They haven't been checked against measurements, and aren't rates of growth or etching.", "tables": [{"of": "From the gas over the saddle. It's for a free site and an ideal gas at 1 Torr, and holds while adsorbed molecules mostly desorb again. None is given where they would mostly fill the site.", "rates": [{"celsius": 250, "log10_per_second": {"r²SCAN+rVV10": -4.2, "HSE06-D3(BJ)": -7.8, "rev-vdW-DF2": -4.0, "RPBE": -9.6}, "spread_in_decades": 3.8}, {"celsius": 600, "log10_per_second": {"r²SCAN+rVV10": -1.4, "HSE06-D3(BJ)": -3.5, "rev-vdW-DF2": -1.2, "RPBE": -4.6}, "spread_in_decades": 2.3}]}, {"of": "From the adsorbed complex over the saddle. The molecule can desorb instead, so this doesn't rank gases by how readily they react.", "rates": [{"celsius": 25, "log10_per_second": {"r²SCAN+rVV10": -12.2, "HSE06-D3(BJ)": -16.6, "rev-vdW-DF2": -9.5, "RPBE": -10.1}, "spread_in_decades": 7.1}, {"celsius": 250, "log10_per_second": {"r²SCAN+rVV10": -1.3, "HSE06-D3(BJ)": -3.8, "rev-vdW-DF2": 0.2, "RPBE": -0.1}, "spread_in_decades": 4.0}, {"celsius": 600, "log10_per_second": {"r²SCAN+rVV10": 4.6, "HSE06-D3(BJ)": 3.1, "rev-vdW-DF2": 5.5, "RPBE": null}, "spread_in_decades": 2.4}]}, {"of": "Backwards from the path's end over the saddle.", "rates": [{"celsius": 25, "log10_per_second": {"r²SCAN+rVV10": -54.4, "HSE06-D3(BJ)": -57.9, "rev-vdW-DF2": -49.8, "RPBE": -48.2}, "spread_in_decades": 8.1}, {"celsius": 250, "log10_per_second": {"r²SCAN+rVV10": -25.3, "HSE06-D3(BJ)": -27.3, "rev-vdW-DF2": -22.7, "RPBE": -21.8}, "spread_in_decades": 4.6}, {"celsius": 600, "log10_per_second": {"r²SCAN+rVV10": -9.7, "HSE06-D3(BJ)": -10.9, "rev-vdW-DF2": -8.2, "RPBE": -7.6}, "spread_in_decades": 2.7}]}]}, "notes": ["A separate search over sites and conformers found no product of this equation alone that lies more than 0.05 eV below this path's."], "states": {"about": "All of these are r²SCAN+rVV10's, unless a key names another method. An atom's number is its place in the cell, and a bonded neighbour is any atom within about 1.3 times the sum of the covalent radii, which at a saddle can be a mere contact. Energies count from the surface before the step, with any arriving gas far away. An imaginary wavenumber is from DFT's curvature along a direction that the optimiser's model gave, so its size is roughly a lower limit. Stiff vibrations are the harmonic ones above 1300 cm⁻¹, of the atoms around the reacting bonds alone. A slab's gap and edges are those of the whole thin slab at its k-points, surface states and underside included, so they aren't the material's own. Where a molecule has no bound empty level, its LUMO is a state of its box. The dipole is the whole cell's, and is positive where its positive end is on top. Bader's charges are from VASP's smooth valence density, in basins that critic2 found, and in tests lay up to 0.23 e from those of our DFT code (about 6% of Si's, and 10% of H's). ", "in_order": [{"state": "the surface before the step", "is": "a minimum", "bonded_neighbours_Å": {"Y103": "O83 2.17, O118 2.18, O115 2.23, O85 2.26, O88 2.30", "O118": "Y103 2.18, Y95 2.20, Y100 2.21"}, "bader_charges_e": {"Y103": 2.17, "O118": -1.43}, "gap_eV": {"r²SCAN+rVV10": 3.49, "HSE06-D3(BJ)": 4.36}, "band_edges_from_the_vacuum_eV": {"r²SCAN+rVV10": {"highest_filled": -5.72, "lowest_empty": -2.22}, "HSE06-D3(BJ)": {"highest_filled": -6.38, "lowest_empty": -2.01}}, "dipole_e_Å": -0.02}, {"state": "the arriving gas", "is": "a molecule of CH₂F₂", "lengths_Å": {"F124–C121": 1.36}, "stiff_vibrations_per_cm": [1437, 1518, 3028, 3103], "bonded_neighbours_Å": {"C121": "H122 1.09, H123 1.09, F124 1.36, F125 1.36", "F124": "C121 1.36"}, "bader_charges_e": {"C121": 1.16, "F124": -0.67}, "homo_lumo_gap_eV": {"r²SCAN+rVV10": 8.4, "HSE06-D3(BJ)": 9.16}}, {"state": "the adsorbed complex", "is": "a minimum off the path, the lowest that was found with the gas whole, which may lie at another site", "energy_eV": -0.9, "lengths_Å": {"F124–C121": 1.38, "F124–Y103": 2.58, "F125–Y97": 2.61}, "stiff_vibrations_per_cm": [1410, 1509, 3048, 3168], "bonded_neighbours_Å": {"Y97": "O114 2.21, O71 2.22, O85 2.22, O90 2.23, O91 2.28, F125 2.61", "Y103": "O83 2.19, O118 2.22, O115 2.23, O85 2.26, O88 2.28, F124 2.58", "C121": "H122 1.09, H123 1.09, F125 1.38, F124 1.38", "F124": "C121 1.38, Y103 2.58", "F125": "C121 1.38, Y97 2.61"}, "bader_charges_e": {"Y97": 2.19, "Y103": 2.19, "C121": 1.01, "F124": -0.69, "F125": -0.69, "sum over the atoms from the gas": -0.04}, "gap_eV": {"r²SCAN+rVV10": 3.52, "HSE06-D3(BJ)": 4.39}, "dipole_e_Å": 0.33, "other_bonds_since_the_reactants": "Y97–F125 formed"}, {"state": "the path's start", "is": "a minimum", "energy_eV": -0.74, "lengths_Å": {"F124–C121": 1.42, "Y103–F124": 2.95, "O118–C121": 3.1}, "other_bonds_since_the_reactants": "Y97–F124 formed"}, {"state": "the saddle", "is": "a saddle", "energy_eV": 0.68, "lengths_Å": {"F124–C121": 2.19, "Y103–F124": 2.41, "O118–C121": 2.46}, "imaginary_wavenumber_per_cm": 378, "stiff_vibrations_per_cm": [1525, 2941, 3229], "bonded_neighbours_Å": {"Y103": "O85 2.24, O115 2.25, O83 2.26, O88 2.26, O118 2.27, F124 2.41", "O118": "Y95 2.26, Y103 2.27, Y100 2.29", "C121": "H122 1.08, H123 1.10, F125 1.29", "F124": "Y103 2.41, Y97 2.51"}, "bader_charges_e": {"Y103": 2.22, "O118": -1.34, "C121": 0.69, "F124": -0.78, "sum over the atoms from the gas": -0.2}, "gap_eV": {"r²SCAN+rVV10": 1.33, "HSE06-D3(BJ)": 2.35}, "dipole_e_Å": 0.29, "other_bonds_since_the_reactants": "Y97–F124 formed"}, {"state": "the path's end", "is": "a minimum", "energy_eV": -3.39, "lengths_Å": {"F124–C121": 3.85, "Y103–F124": 2.45, "O118–C121": 1.34}, "stiff_vibrations_per_cm": [1392, 1532, 2986, 3052], "bonded_neighbours_Å": {"Y103": "O88 2.17, O115 2.22, O85 2.26, O83 2.29, O118 2.59, F124 2.45, F125 2.47", "O118": "C121 1.34, Y95 2.39, Y100 2.40, Y103 2.59", "C121": "H122 1.10, H123 1.10, O118 1.34, F125 1.47", "F124": "Y99 2.40, Y103 2.45, Y97 2.54"}, "bader_charges_e": {"Y103": 2.24, "O118": -1.34, "C121": 1.09, "F124": -0.85, "sum over the atoms from the gas": -0.32}, "gap_eV": {"r²SCAN+rVV10": 3.51, "HSE06-D3(BJ)": 4.38}, "dipole_e_Å": 0.09, "other_bonds_since_the_reactants": "Y97–F124, Y99–F124 and Y103–F125 formed"}]}, "structures": {"about": "Positions in Å of the reacting groups and the atoms that hold them, with the vacuum along +z. The minima and saddles are r²SCAN+rVV10's. The slab is periodic in its plane, so two bonded atoms may be printed a cell apart.", "the path's start": "O83 13.20 0.93 11.98; O85 11.14 -1.83 12.20; O88 9.46 0.74 12.40; Y95 13.10 -2.96 12.96; Y97 9.67 -3.38 12.81; Y99 7.38 0.07 13.01; Y100 14.96 0.00 13.30; Y103 11.54 0.16 13.17; O115 11.37 2.31 13.75; O118 13.14 -1.05 14.07; C121 11.01 -2.22 15.99; H122 11.70 -1.41 16.23; H123 11.47 -3.13 15.61; F124 10.17 -1.74 14.95; F125 10.19 -2.50 17.02", "the saddle": "O83 13.17 0.90 12.02; O85 11.22 -1.82 12.13; O88 9.45 0.75 12.38; Y95 13.12 -2.98 12.88; Y97 9.71 -3.27 12.89; Y99 7.38 0.07 13.02; Y100 14.95 0.01 13.27; Y103 11.44 0.11 13.25; O115 11.35 2.30 13.77; O118 13.14 -1.10 14.14; C121 11.87 -2.22 15.92; H122 12.80 -1.67 15.99; H123 11.71 -3.13 15.32; F124 10.27 -1.52 14.59; F125 11.01 -1.99 16.86", "the path's end": "O83 13.13 0.86 12.06; O85 11.27 -1.81 12.23; O88 9.51 0.85 12.29; Y95 13.10 -3.06 12.87; Y97 9.68 -3.26 12.90; Y99 7.56 -0.05 13.11; Y100 15.04 0.06 13.14; Y103 11.31 0.18 13.29; O115 11.33 2.35 13.75; O118 13.30 -1.14 14.29; C121 13.02 -1.01 15.60; H122 13.75 -0.42 16.16; H123 12.76 -1.95 16.10; F124 9.43 -1.09 14.20; F125 11.79 -0.22 15.68"}, "run_times": ["search for the step's paths with the learned potential PET-MAD and D3(BJ) (125 atoms): 3,936 s on 16 vCPUs (Intel Xeon).", "starts for a second search with the learned potential PET-MAD and D3(BJ) (125 atoms): 484 s on 8 vCPUs (AMD EPYC).", "searches for saddles and their ends with a learned potential, and not DFT (125 atoms): 142 s on one shared H100.", "r²SCAN+rVV10 relaxation in VASP, with the learned potential PET-MAD choosing the steps, 7 runs (120 to 125 atoms): 898 to 1,837 s each on 32 vCPUs (AMD EPYC, Intel Xeon).", "r²SCAN+rVV10 single point in VASP, after a rough start in RPBE, 10 runs (120 to 125 atoms): 512 to 1,760 s each on 32 vCPUs (AMD EPYC, Intel Xeon).", "r²SCAN+rVV10 relaxation of a molecule in VASP, with the learned potential PET-MAD choosing the steps (5 atoms): 182 s on 8 vCPUs (AMD EPYC).", "r²SCAN+rVV10 single point of a molecule in VASP, after a rough start in RPBE (5 atoms): 83 s on 8 vCPUs (Intel Xeon).", "r²SCAN+rVV10 search for saddles and their ends in VASP, with the learned potential PET-MAD choosing the steps (125 atoms): 34,995 s on 32 vCPUs (AMD EPYC).", "rev-vdW-DF2 single point of a molecule in VASP, after a rough start in RPBE (5 atoms): 37 s on 8 vCPUs (AMD EPYC).", "RPBE single point of a molecule in VASP, after a rough start in RPBE (5 atoms): 20 s on 8 vCPUs (AMD EPYC).", "HSE06-D3(BJ) single point of a molecule in VASP, after a rough start in RPBE (5 atoms): 31 s on 8 vCPUs (AMD EPYC).", "rev-vdW-DF2 single point in VASP, after a rough start in RPBE, 4 runs (120 to 125 atoms): 494 to 1,028 s each on 16 vCPUs (AMD EPYC, Intel Xeon).", "RPBE single point in VASP, after a rough start in RPBE, 4 runs (120 to 125 atoms): 422 to 767 s each on 16 vCPUs (AMD EPYC, Intel Xeon).", "HSE06-D3(BJ) single point in VASP, after a rough start in RPBE, 4 runs (120 to 125 atoms): 1,695 to 2,519 s each on 32 vCPUs (AMD EPYC, Intel Xeon).", "r²SCAN+rVV10 force constants by finite differences in VASP, 4 runs (120 to 125 atoms): 12,510 to 17,785 s each on 32 vCPUs (AMD EPYC, Intel Xeon).", "r²SCAN+rVV10 force constants by finite differences in VASP (5 atoms): 788 s on 8 vCPUs (AMD EPYC)."]}